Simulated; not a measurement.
{"formula": "Rh5Si3", "space_group": "Pbam", "property": "Bader charges", "method": {"name": "r²SCAN, with Bader's analysis of the density", "program": "our DFT code", "known_error": "In our tests on over 100 crystals, our DFT code's and VASP's mean charges of an element differed by 0.01 e in the median, and by about 0.3 e at most, in perchlorates, where our DFT code's match a calculation with all the electrons."}, "notes": ["Sites are numbered by element in the order of the structure's list, and are given only where an element's atoms differ by 0.05 e or more.", "A Bader charge is not an oxidation state: in a salt it's usually smaller, and in an alloy it also counts how the atoms share the space.", "Our own script averages the atoms' charges, and gives any maximum of the density on a bond between two like atoms of a non-metal or metalloid to those atoms.", "Electrons between the atoms, as in an electride, count as an atom's unless the density has a maximum there."], "values": {"mean_charges_e": {"Rh": -0.65, "Si": 1.08}, "charges_of_unlike_sites_e": {"Rh1": -0.39, "Rh2": -0.62, "Rh3": -0.79, "Si1": 1.23, "Si2": 1.0}, "mean_basin_volumes_Å3": {"Rh": 15.5, "Si": 9.4}}, "structure": {"cell": {"a": 5.347, "b": 10.217, "c": 3.868}, "sites": [["Rh", "2a", 0, 0, 0], ["Rh", "4g", 0.1605, 0.2875, 0], ["Rh", "4h", 0.1662, 0.6074, 0.5], ["Si", "2c", 0, 0.5, 0], ["Si", "4h", 0.094, 0.8447, 0.5]], "relaxed_in": "r²SCAN", "starting_structure": "a calculated one from the Materials Project"}, "ground_state": {"method": "r²SCAN", "program": "our DFT code", "energy_above_hull_meV_per_atom": 42, "magnetic_order": "none"}, "run_times": {"this_property": ["Our DFT code, r²SCAN single point with Bader charges (16 atoms, 420 k-points): 23 s on 16 vCPUs (AMD EPYC)."]}}